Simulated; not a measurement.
{"material": "A monolayer of SnGeS₂ (Ge and S above, Sn and S below), of SnS's type", "series": ["Monolayers of SnS's type, with X and S above, Sn and S below: the element X changes", "Monolayers of SnS's type, with Ge and S above, X and S below: the element X changes", "Monolayers of SnS's type, with Ge and X above, Sn and X below: the element X changes", "Monolayers of SnS's type, with Ge and X above, Sn and S below: the element X changes", "Monolayers of SnS's type, with Ge and S above, Sn and X below: the element X changes"], "method": "Plane-wave PAW DFT in VASP, with static nuclei and a dipole correction, for a free-standing layer. It's relaxed in r²SCAN+rVV10 at 600 eV and 10×10 k-points, and everything is relaxed again in each of r²SCAN, PBEsol and LDA. The polar form's lattice is relaxed. HSE06 gives single points on the r²SCAN+rVV10 structures, at 350 eV and 8×8 k-points. Levels are generalised Kohn–Sham ones, on the mesh and the lines of symmetry, or for HSE06 on its mesh and at the main method's edges and valleys. Spin–orbit coupling is left out unless it's named, and starts with spin were tried in r²SCAN+rVV10. The layer's type of structure is assumed, and it may never have been made in that form. The polar form is tested by shaking it and relaxing it again without symmetry, in one cell. A reversal is the same in every cell, on the polar form's lattice. Its path is a climbing-image elastic band without symmetry, by way of the lowest of several forms that lie midway between the polarities. Any other of those that lies under that band's top gets a band too, and the lowest top, to within 1%, is the barrier. It's tested for a lower way beside it, by its curvatures or, if it's a midway form, by a shake. HSE06's barrier is only the highest of its energies at the summits and wells of r²SCAN+rVV10's path, and not its own saddle's. Real layers switch by nuclei and moving walls, so the barrier gives no coercive field or Curie temperature. The FFT grids are set by hand, so that compared runs share them, and VASP warns wherever one is under its accurate size.", "definitions": "The layer has two puckered planes, in a rectangular cell of 4 atoms. Its polar shift is the metals' along x (armchair), against the chalcogens that they face across the layer. The polarisation is the dipole per area, from Berry phases on the straight way from no shift, and the effective charge is a metal's share of that dipole over the shift. The potential's step is the electrostatic potential in the vacuum above less that below, and so is positive where the dipole points up. An electron's vacuum level is that much higher below than above. The barrier is the top of the path over the polar form, with that form's lattice held. A free lattice could instead turn its polar axis by way of the form with the shift along the diagonal, which lies far lower.", "known_errors": ["Against measurements, r²SCAN+rVV10's mean absolute error, as a share of their mean, is 0.4% for lattice constants (16 values; 8% in changes between like cases, with 15 of 16 the right way; mark met); 21% for polar displacements in the types of NbOI₂ and CuInP₂S₆ (8 values, mostly too low; 33% in changes between like cases, with 5 of 5 the right way; mark missed); 5% for the metals' pairing in NbOI₂'s type (3 values, mostly too high; 16% in changes between like cases, with 3 of 3 the right way; mark met); and it's right on whether one cell is polar, antipolar or centred for 17 of 17 compounds (mark met). The marks are our own, and were set beforehand. Nearly all those measurements are of bulk crystals, and some at room temperature. They don't include the lattices of SnS, SnSe, GeS or GeSe, on which the methods differ far more.", "Polarisations and barriers weren't checked against measurements. In an early sample of these monolayers, r²SCAN+rVV10's barriers differ from the RPA's by 4.6% (4 cases, mostly above, and 8% at worst). A barrier depends steeply on the lattice. Repeats with other shakes and four times the search found no lower form, and moved the relaxed barriers by up to 0.2 meV a cell in SnS, GeSe and In₂Se₃, and 2.5 meV (0.9%) in CuInP₂S₆.", "In an early sample, Quantum ESPRESSO differs from VASP by 0.1% (2 cases, mostly below, and 0.8% at worst) in the polarisation, and 3.0% (2 cases, and 47% at worst) in the barrier. Each such percentage is the sum of the differences' sizes over the sum of the values'. A later case can differ by more than the sample's worst.", "Band edges and gaps weren't checked against measurements. These methods' gaps, HSE06's included, are usually under a free layer's quasiparticle gap."], "verdict": {"r²SCAN+rVV10": "The polar form is a local minimum.", "r²SCAN": "The polar form is a local minimum.", "PBEsol": "The polar form is a local minimum.", "LDA": "The polar form is a local minimum.", "methods_agree_on_whether_it_has_a_stable_polar_form": "yes"}, "form_relaxed_from_a_polar_start": {"r²SCAN+rVV10": {"lattice_A": [4.519, 3.731], "thickness_A": 2.79, "polar_shift_A": 0.582}, "r²SCAN": {"lattice_A": [4.66, 3.716], "thickness_A": 2.77, "polar_shift_A": 0.655}, "PBEsol": {"lattice_A": [4.143, 3.862], "thickness_A": 2.69, "polar_shift_A": 0.328}, "LDA": {"lattice_A": [4.078, 3.83], "thickness_A": 2.71, "polar_shift_A": 0.307}, "r²SCAN+rVV10_bonds_A": ["Sn: 1 S at 2.58, 2 S at 2.61, 2 S at 3.35", "Ge: 1 S at 2.39, 2 S at 2.46, 2 S at 3.49"], "polarisation_pC_per_m": {"r²SCAN+rVV10": 457.0, "r²SCAN": 482.0, "PBEsol": 303.0, "LDA": 296.0, "HSE06": 454.0}, "effective_charge_e": {"r²SCAN+rVV10": 4.1, "r²SCAN": 4.0, "PBEsol": 4.6, "LDA": 4.7, "HSE06": 4.1}, "potential's_step_V": {"r²SCAN+rVV10": -0.442, "r²SCAN": -0.446, "PBEsol": -0.447, "LDA": -0.421, "HSE06": -0.46}, "gap_eV": {"r²SCAN+rVV10": 1.685, "r²SCAN": 1.727, "PBEsol": 1.257, "PBEsol with spin–orbit coupling": 1.211, "LDA": 1.239, "HSE06": 2.036}, "valence_and_conduction_edges_against_the_vacuum_above_eV": {"r²SCAN+rVV10": [-5.388, -3.702], "r²SCAN": [-5.459, -3.732], "PBEsol": [-4.896, -3.64], "PBEsol with spin–orbit coupling": [-4.89, -3.679], "LDA": [-5.012, -3.773], "HSE06": [-5.598, -3.562]}, "their_places": {"r²SCAN+rVV10": ["Γ", "Y"], "PBEsol with spin–orbit coupling": ["0.79 of the way from Γ to X", "0.86 of the way from Γ to Y"], "HSE06": ["Γ", "Y"]}}, "other_forms'_energies_on_that_lattice_meV_per_cell": {"with no polar shift": {"r²SCAN+rVV10": 497.21, "r²SCAN": 663.65, "PBEsol": 99.07, "LDA": 84.27, "HSE06": 475.3}, "with the shift turned along y": {"r²SCAN+rVV10": 457.18, "r²SCAN": 613.82, "PBEsol": 76.09, "LDA": 63.68}, "with the cell's two metals shifted opposite ways": {"r²SCAN+rVV10": 157.4, "r²SCAN": 175.49, "PBEsol": "relaxes to the polar form", "LDA": "relaxes to the polar form"}, "relaxed from a start with the two planes slid opposite ways, and the metals close together between the chalcogens": {"r²SCAN+rVV10": 143.48, "r²SCAN": 122.88, "PBEsol": 212.06, "LDA": 256.87}}, "other_forms'_energies_on_their_own_lattices_meV_per_cell": {"with no polar shift": {"r²SCAN+rVV10": 175.46, "r²SCAN": 213.01, "PBEsol": 57.43, "LDA": 51.78}, "with the shift along the diagonal": {"r²SCAN+rVV10": 84.1, "r²SCAN": 108.85, "PBEsol": 17.76, "LDA": 16.14}}, "reversal_with_the_lattice_held": {"barrier_meV_per_cell": {"r²SCAN+rVV10": 424.43, "r²SCAN": 545.73, "PBEsol": 76.16, "LDA": 63.83, "HSE06": 411.12}, "methods_agree_that_the_top_is_above_the_polar_form": "yes", "route": {"r²SCAN+rVV10": "Relaxed along its whole length. At its top the upper and lower metals' shifts are 0.03 and −0.31 Å along x, and their mean is 0.23 Å along y.", "r²SCAN": "Relaxed along its whole length. At its top the upper and lower metals' shifts are 0.00 and −0.37 Å along x, and their mean is 0.26 Å along y.", "PBEsol": "Relaxed along its whole length. At its top the shift is turned along y.", "LDA": "Relaxed along its whole length. At its top the shift is turned along y."}, "r²SCAN+rVV10_path": {"distance_over_all_atoms_A": [0.0, 0.18, 0.38, 0.67, 0.82, 1.05, 1.27, 1.49, 1.72, 1.95], "energy_meV_per_cell": [0.0, 46.9, 172.5, 183.8, 196.8, 335.7, 424.4, 309.8, 90.4, -0.1], "polar_shift_A": [0.58, 0.49, 0.35, 0.15, 0.08, 0.0, -0.14, -0.31, -0.47, -0.58], "bonds_at_the_top_A": ["Sn: 1 S at 2.53, 1 S at 2.68, 1 S at 2.72, 1 S at 3.20, 1 S at 3.24", "Ge: 1 S at 2.33, 1 S at 2.63, 1 S at 2.72, 1 S at 3.19, 1 S at 3.27"], "largest_force_left_at_the_top_eV_per_A": 0.018}}, "other_forms_in_larger_cells": {"search": "The learned potential PET-MAD relaxed 96 shaken starts in cells of 1×1, 2×1, 1×2, 3×1 and 2×2, on the polar form's lattice. r²SCAN+rVV10 then roughly relaxed its lowest other forms, which can lead back to one that is listed above.", "r²SCAN+rVV10": [{"cell": "2×2", "energy_over_the_polar_form_meV_per_cell": 84.0, "space_group_within_0.1_A": "P1", "size_of_its_step_V": 0.47, "thickness_A": 3.18}, {"cell": "2×2", "energy_over_the_polar_form_meV_per_cell": 73.0, "space_group_within_0.1_A": "P1", "size_of_its_step_V": 0.55, "thickness_A": 3.22}]}, "r²SCAN+rVV10_structure_relaxed_from_a_polar_start": {"cell_A": [[4.5186, 0.0, 0.0], [0.0, 3.7306, 0.0], [0.0, 0.0, 17.0]], "fractional_positions": {"Ge": "0.1171 0.0000 0.5820", "Sn": "0.6027 0.5000 0.4180", "S": "0.4674 0.5000 0.5655; 0.9946 0.0000 0.4451"}}, "run_times": ["r²SCAN+rVV10 relaxation in VASP, 11 runs (4 atoms): 205 to 874 s each on 16 vCPUs (AMD EPYC, Intel Xeon).", "r²SCAN+rVV10 single point and bands in VASP (4 atoms): 200 s on 32 vCPUs (AMD EPYC).", "r²SCAN+rVV10 relaxation in VASP (4 atoms): 620 s on 8 vCPUs (AMD EPYC).", "r²SCAN+rVV10 elastic band in VASP, 3 runs (4 atoms): 875 to 1,998 s each on 32 vCPUs (AMD EPYC).", "r²SCAN+rVV10 Berry phases in VASP (4 atoms): 523 s on 32 vCPUs (AMD EPYC).", "r²SCAN relaxation in VASP, 10 runs (4 atoms): 170 to 1,055 s each on 16 vCPUs (AMD EPYC, Intel Xeon).", "r²SCAN single point and bands in VASP (4 atoms): 126 s on 32 vCPUs (AMD EPYC).", "r²SCAN relaxation in VASP (4 atoms): 695 s on 8 vCPUs (AMD EPYC).", "r²SCAN elastic band in VASP, 3 runs (4 atoms): 1,887 to 2,424 s each on 32 vCPUs (AMD EPYC).", "r²SCAN Berry phases in VASP (4 atoms): 390 s on 32 vCPUs (AMD EPYC).", "PBEsol relaxation in VASP, 9 runs (4 atoms): 85 to 740 s each on 8 vCPUs (AMD EPYC, Intel Xeon).", "PBEsol single point and bands in VASP (4 atoms): 228 s on 16 vCPUs (AMD EPYC).", "PBEsol single point and bands with spin–orbit coupling in VASP (4 atoms): 288 s on 32 vCPUs (AMD EPYC).", "PBEsol relaxation in VASP, 2 runs (4 atoms): 297 to 622 s each on 16 vCPUs (AMD EPYC).", "PBEsol elastic band in VASP (4 atoms): 990 s on 32 vCPUs (Intel Xeon).", "PBEsol Berry phases in VASP (4 atoms): 202 s on 16 vCPUs (Intel Xeon).", "LDA relaxation in VASP, 9 runs (4 atoms): 63 to 763 s each on 8 vCPUs (AMD EPYC, Intel Xeon).", "LDA single point and bands in VASP (4 atoms): 127 s on 16 vCPUs (AMD EPYC).", "LDA relaxation in VASP, 2 runs (4 atoms): 236 to 472 s each on 16 vCPUs (AMD EPYC).", "LDA elastic band in VASP (4 atoms): 845 s on 32 vCPUs (AMD EPYC).", "LDA Berry phases in VASP (4 atoms): 263 s on 16 vCPUs (AMD EPYC).", "HSE06 single point in VASP, 3 runs (4 atoms): 1,188 to 1,337 s each on 32 vCPUs (AMD EPYC, Intel Xeon).", "r²SCAN+rVV10 single points with spin in VASP, 2 runs (4 atoms): 298 to 627 s each on 16 vCPUs (AMD EPYC).", "HSE06 Berry phases in VASP (4 atoms): 1,298 s on 16 vCPUs (AMD EPYC).", "a search for other forms with the learned potential PET-MAD (16 atoms): 73 s on 16 vCPUs (AMD EPYC).", "r²SCAN+rVV10 relaxation in VASP, 3 runs (16 atoms): 1,025 to 2,751 s each on 32 vCPUs (AMD EPYC, Intel Xeon).", "r²SCAN+rVV10 single points in VASP (16 atoms): 303 s on 32 vCPUs (Intel Xeon)."]}